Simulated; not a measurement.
{"formula": "Ba3In2TeO9", "space_group": "P-3m1", "property": "Bader charges", "method": {"name": "r²SCAN, with Bader's analysis of the density", "program": "our DFT code", "known_error": "In our tests on over 100 crystals, our DFT code's and VASP's mean charges of an element differed by 0.01 e in the median, and by about 0.3 e at most, in perchlorates, where our DFT code's match a calculation with all the electrons."}, "notes": ["A Bader charge is not an oxidation state: in a salt it's usually smaller, and in an alloy it also counts how the atoms share the space.", "Our own script averages the atoms' charges, and gives any maximum of the density on a bond between two like atoms of a non-metal or metalloid to those atoms.", "The values leave out spin–orbit coupling.", "The remaining notes are on the crystal's structure and ground state.", "The gap of an oxide of Zn, Cd, In or tetravalent Sn in r²SCAN is often half the real one."], "caution": "The crystal's structure or ground state is in some doubt; see the notes after the results.", "structure": {"cell": {"a": 5.902, "c": 7.222}, "sites": [["Ba", "1a", 0, 0, 0], ["Ba", "2d", "1/3", "2/3", 0.3149], ["In", "2d", "1/3", "2/3", 0.8348], ["Te", "1b", 0, 0, 0.5], ["O", "3e", 0.5, 0, 0], ["O", "6i", 0.1554, 0.8446, 0.6537]], "relaxed_in": "r²SCAN", "starting_structure": "a calculated one, made by putting other elements into a structure from the Materials Project or the Crystallography Open Database and relaxing it with the learned potential PET-OMat"}, "values": {"mean_charges_e": {"Ba": 1.59, "In": 2.0, "Te": 3.4, "O": -1.35}, "mean_basin_volumes_Å3": {"Ba": 22.3, "In": 11.1, "Te": 8.4, "O": 13.4}}, "ground_state": {"method": "r²SCAN", "program": "our DFT code", "energy_above_hull_meV_per_atom": 9, "magnetic_order": "none"}, "notes_on_the_results": {"notes": ["The remaining notes are on the crystal's structure and ground state.", "The crystal lies 9 meV per atom above another structure of this formula, one built by analogy with a form of Ba₃In₂WO₉, in space group Immm."]}, "run_times": {"this_property": ["Our DFT code, r²SCAN single point with Bader charges (15 atoms, 240 k-points): 23 s on 4 vCPUs (AMD EPYC)."]}}